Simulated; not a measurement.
{"material": "amorphous Ge₂₀Si₁₆Sb₇Se₅₇", "family": "infrared chalcogenide glasses", "design": {"base": "Se", "second": "Sb", "second_percent": 7, "third": "Si", "third_percent": 16, "fourth": "Ge", "fourth_percent": 20}, "nominal_atomic_percent": {"Ge": 20.0, "Sb": 7.0, "Se": 57.0, "Si": 16.0}, "method": "One cell of this glass, which learned potentials quenched from the melt and DFT then relaxed. One cell's values scatter about the glass's. The melts were cooled under a load, which was chosen to bring six trial glasses near their measured densities. So fast a quench leaves more disorder than a real glass has, and the composition may really crystallise or unmix. VASP then calculated the cells in r²SCAN+rVV10 at one k-point, without spin. A cell counts as relaxed if no force is over 0.15 eV/Å. A learned potential proposes how the ions follow a strain or a field, and directions in which it slides are pinned. That can leave one cell's modulus a fifth too high. The moduli are Voigt's averages, an upper bound. Neighbours are counted within 0.4 Å of the sum of their covalent radii but not across four-membered rings, and their means are over the atoms. The mean bond length averages each kind of bond's median. The formation energy is from the elements' crystals and molecules, whose runs had their own cutoff and k-meshes, with no correction. The electrons' responses are plain r²SCAN's. The spectrum is of independent electrons on a finer mesh, with the empty bands raised by HSE06's shift. Tauc's line is fitted where α is 100,000 to 400,000 per cm. The index is at 1550 nm, from that spectrum alone. The index leaves out the defects' absorption, below the Tauc gap or under 0.25 eV in r²SCAN. A nearly gapless cell's index can be a fifth from the others'.", "check_against_measurements": {"summary": "Against measurements on chalcogenide films and glasses, this method's mean error, and its root-mean-square error in a change, were: density 3% low and 4% (32 cases, and 1 with no value); Young's modulus 14% low and 20% (32 cases); index 7% high and 11% (18 cases); dielectric constant κ 4% high and 24% (8 cases, and 2 with no value); Tauc gap 22% low and 29% (27 cases). Over amorphous materials of all sorts, they were 1% high and 2% for 50 bond lengths, and 1% high and 13% for 53 coordination numbers. Between like materials the Tauc gap did no better than predicting no change. There were too few cases to judge dielectric constant κ. No formation energy or thermal conductivity was compared.", "properties": {"density": {"bar": "met", "least_change_taken_as_resolved": "10%"}, "Young's modulus": {"bar": "missed, with an error in a change of 20%, against a bar of 13% and 44% for predicting no change", "least_change_taken_as_resolved": "22%"}, "refractive index": {"bar": "missed, with an error in a change of 11%, against a bar of 3.5% and 22% for predicting no change", "least_change_taken_as_resolved": "13%"}, "mean bond length": {"bar": "missed, with an error in a change of 2.7% among films, against a bar of 2% and 22% for predicting no change", "least_change_taken_as_resolved": "4%"}, "mean coordination number": {"bar": "missed, with an error in a change of 13% (15% among films), against a bar of 10% and 69% for predicting no change", "least_change_taken_as_resolved": "17%"}}, "failed": {"Tauc gap, between like materials": "an error in a change of 29%, against a bar of 9% and 24% for predicting no change"}}, "atoms_in_the_cell": {"Ge": 20, "Sb": 6, "Se": 56, "Si": 16}, "density_g_per_cm3": 4.232, "youngs_modulus_gpa": 19.683, "mean_coordination": 2.816, "mean_bond_length_angstrom": 2.418, "formation_energy_ev_per_atom": -0.256, "bulk_modulus_gpa": 14.642, "shear_modulus_gpa": 7.713, "failures": [], "structure_from_the_learned_potential": {"cubic_cell_side_angstrom": 13.923, "positions_angstrom": {"Ge": [[7.993, 4.005, 8.119], [8.138, 2.649, 11.291], [4.703, 7.576, 2.911], [11.434, 5.589, 0.97], [4.92, 12.038, 13.789], [8.434, 3.388, 4.095], [0.446, 4.636, 6.112], [7.914, 0.727, 12.868], [11.706, 2.24, 3.147], [5.774, 9.838, 1.392], [1.248, 4.677, 3.719], [3.646, 5.304, 3.536], [6.97, 1.86, 0.908], [5.654, 4.094, 0.965], [2.566, 10.991, 4.63], [2.8, 4.206, 6.737], [10.402, 3.298, 7.892], [13.06, 0.792, 6.152], [1.02, 3.371, 1.592], [8.18, 1.246, 2.944]], "Sb": [[7.833, 0.654, 6.692], [9.185, 3.894, 0.548], [13.486, 2.766, 7.927], [8.511, 11.012, 12.717], [12.171, 8.853, 9.861], [9.957, 10.275, 2.463]], "Se": [[10.402, 2.446, 10.412], [3.529, 8.388, 0.766], [6.565, 12.822, 11.937], [8.146, 4.797, 12.286], [1.841, 5.061, 0.086], [2.11, 11.597, 2.264], [10.723, 3.982, 4.503], [7.599, 4.999, 2.499], [13.923, 6.991, 6.548], [12.101, 5.654, 12.472], [6.885, 13.867, 4.392], [3.304, 1.968, 6.212], [13.269, 9.788, 4.079], [3.608, 7.545, 8.454], [5.724, 13.675, 7.949], [2.872, 12.775, 12.666], [3.327, 11.062, 8.109], [12.473, 3.222, 1.061], [12.35, 10.87, 11.522], [8.536, 10.904, 5.493], [8.105, 11.779, 1.251], [4.812, 6.109, 11.813], [10.389, 8.947, 0.194], [7.338, 6.222, 8.64], [1.276, 1.098, 0.875], [8.542, 8.19, 3.005], [10.184, 13.683, 12.799], [4.978, 11.286, 3.908], [12.303, 10.41, 7.754], [4.502, 5.479, 5.801], [6.906, 3.209, 6.023], [2.642, 0.571, 9.711], [11.168, 5.457, 8.828], [0.865, 13.221, 6.833], [6.247, 8.279, 5.912], [13.906, 6.487, 2.85], [11.094, 13.357, 6.161], [10.022, 7.36, 6.173], [6.894, 8.666, 13.16], [2.831, 8.453, 4.521], [6.473, 10.063, 9.329], [9.369, 12.595, 9.299], [0.223, 8.881, 0.35], [1.025, 6.689, 10.867], [4.254, 3.14, 2.71], [4.109, 2.471, 12.471], [3.457, 4.146, 9.315], [9.596, 8.628, 9.904], [10.343, 0.368, 2.644], [6.62, 2.6, 9.512], [3.418, 9.66, 11.559], [12.669, 13.753, 9.672], [0.362, 2.928, 11.343], [12.563, 11.906, 1.069], [4.929, 0.142, 1.319], [13.676, 1.204, 3.904]], "Si": [[10.582, 0.148, 10.555], [8.389, 8.617, 5.242], [6.232, 10.556, 5.632], [3.157, 6.258, 10.259], [2.533, 2.544, 10.792], [4.69, 8.179, 12.744], [11.424, 12.434, 8.224], [0.35, 5.037, 12.312], [12.336, 10.07, 13.633], [0.578, 7.873, 4.508], [1.731, 1.216, 7.694], [4.274, 9.492, 9.454], [9.487, 6.922, 8.385], [3.254, 0.778, 13.779], [5.558, 11.434, 7.685], [0.207, 10.482, 2.015]]}}, "structure_relaxed_by_dft": {"cubic_cell_side_angstrom": 14.041, "positions_angstrom": {"Ge": [[7.947, 3.794, 8.35], [8.296, 2.607, 11.587], [4.575, 7.371, 3.094], [11.777, 5.46, 1.045], [5.072, 12.155, 13.923], [8.604, 4.091, 4.417], [0.527, 4.91, 6.207], [8.143, 0.76, 13.253], [11.899, 2.201, 2.992], [5.905, 10.011, 1.296], [0.995, 4.382, 3.8], [3.402, 5.148, 3.544], [7.262, 2.156, 1.081], [5.585, 4.105, 0.796], [2.624, 11.063, 4.673], [2.903, 4.461, 6.823], [10.396, 3.225, 8.097], [13.216, 0.852, 6.026], [1.102, 3.161, 1.364], [8.317, 1.808, 3.286]], "Sb": [[7.681, 0.542, 6.679], [9.195, 4.17, 0.631], [13.574, 2.91, 7.795], [8.73, 11.187, 12.907], [12.155, 8.93, 9.947], [10.088, 10.37, 2.565]], "Se": [[10.551, 2.431, 10.619], [3.682, 8.507, 0.835], [6.845, 13.002, 12.175], [8.287, 4.848, 12.337], [1.862, 5.092, 13.994], [2.151, 11.687, 2.29], [11.156, 4.038, 4.263], [7.455, 5.309, 2.202], [13.858, 7.208, 6.571], [12.302, 5.823, 12.613], [6.886, 0.174, 4.244], [3.115, 2.168, 6.12], [13.38, 9.858, 4.054], [3.857, 7.496, 8.559], [5.444, 13.773, 7.799], [3.158, 12.703, 12.578], [3.245, 11.001, 8.184], [12.569, 3.03, 0.798], [12.351, 10.882, 11.679], [8.512, 11.092, 5.653], [8.216, 11.847, 1.319], [4.891, 6.17, 11.991], [10.533, 8.984, 0.355], [7.334, 6.088, 8.753], [1.16, 0.908, 0.307], [8.7, 8.284, 3.217], [10.396, 13.759, 12.983], [5.05, 11.36, 3.989], [12.282, 10.549, 7.862], [4.688, 5.461, 5.605], [6.724, 2.954, 6.453], [2.569, 0.69, 9.706], [11.161, 5.421, 8.905], [0.869, 13.432, 6.883], [6.328, 8.355, 6.068], [0.153, 6.48, 2.809], [11.211, 13.553, 6.236], [10.06, 7.494, 6.392], [6.947, 8.847, 13.203], [2.78, 8.471, 4.6], [6.431, 10.289, 9.479], [9.468, 12.764, 9.433], [0.294, 8.969, 0.352], [1.113, 6.763, 10.782], [4.208, 3.097, 2.582], [4.144, 2.37, 12.513], [3.709, 4.16, 9.486], [9.585, 8.592, 10.082], [10.27, 0.531, 2.733], [6.796, 2.312, 9.838], [3.39, 9.612, 11.65], [12.796, 13.842, 9.804], [0.388, 3.109, 11.24], [12.681, 11.964, 1.089], [4.896, 0.113, 1.253], [13.788, 0.927, 3.721]], "Si": [[10.728, 0.132, 10.712], [8.457, 8.785, 5.444], [6.222, 10.636, 5.773], [3.282, 6.259, 10.373], [2.58, 2.633, 10.854], [4.743, 8.248, 12.889], [11.509, 12.626, 8.313], [0.414, 5.173, 12.31], [12.464, 10.096, 13.81], [0.523, 7.904, 4.49], [1.676, 1.377, 7.686], [4.285, 9.512, 9.563], [9.457, 6.879, 8.544], [3.267, 0.614, 13.731], [5.449, 11.536, 7.784], [0.251, 10.566, 2.029]]}}, "run_times": ["melt and quench on a learned NEP in LAMMPS, and an anneal on PET-MAD-S 1.6, 6 runs (98 to 102 atoms): 782 to 942 s each on 4 vCPUs (AMD EPYC, Intel Xeon).", "r²SCAN+rVV10 relaxation in VASP, 6 runs (98 to 102 atoms): 578 to 3,974 s each on 16 vCPUs (AMD EPYC).", "r²SCAN response to a field in VASP, 3 runs (98 to 102 atoms): 1,705 to 3,744 s each on 16 vCPUs (AMD EPYC).", "r²SCAN+rVV10 force constants in VASP, 3 runs (98 to 102 atoms): 400 to 627 s each on 16 vCPUs (AMD EPYC, Intel Xeon).", "r²SCAN+rVV10 elastic constants in VASP, 6 runs (98 to 102 atoms): 632 to 1,407 s each on 16 vCPUs (AMD EPYC, Intel Xeon).", "HSE06 levels in VASP, 4 runs (98 to 102 atoms): 163 to 560 s each on 16 vCPUs (AMD EPYC, Intel Xeon).", "r²SCAN optical spectrum in VASP, 4 runs (98 to 102 atoms): 405 to 842 s each on 16 vCPUs (AMD EPYC, Intel Xeon).", "r²SCAN response to a field in VASP, with no result: 181 s on 16 vCPUs (AMD EPYC)."]}